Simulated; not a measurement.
{"formula": "Sr3Mn2HfO9", "space_group": "P-3m1", "property": "relaxed structure and formation energy", "method": {"name": "r²SCAN+U (U = 1.7 eV on Mn)", "program": "dft", "known_error": "On oxides and halides with a U in our tests, it missed measured formation enthalpies by 0.03 eV per atom and volumes by 1% on average. Its competing phases and elements may have used any of our builds. Put on one zero, their energies agreed within 0.13 meV per atom in nine of ten, but about one magnetic run in fifty ended in another state."}, "notes": ["A learned potential took the relaxation's first steps, and DFT finished it. No distortion of lower symmetry was looked for, except any that an order of spins or orbitals brings, so the crystal may be unstable against one.", "The values with spin–orbit coupling rest on a further run, with no atom moved and the spins started along c. All the others leave it out.", "The hull is built from a list of measured and predicted phases of these elements, in the same method. Most of those were relaxed by a learned potential and then loosely by DFT, which in a few left the potential's cell as it was.", "The energies of the metals with a U, and of O₂, F₂ and Cl₂, each have a shift that is fitted to measured formation enthalpies.", "A label such as Sr1 counts that element's sites, in the structure's order.", "The formation energy is relative to fcc Sr (ferromagnetic in r²SCAN, unlike the real metal; the moments lower that metal by about 8 meV per Sr atom), Mn's fitted energy, hcp Hf and O₂'s fitted energy.", "Our list of phases has no other structure of this formula, so none was compared.", "In our tests on oxides, the gap in r²SCAN with a U missed measured ones by 0.5 eV on average, and was about as often too wide as too narrow.", "r²SCAN+U can choose the wrong magnetic order, or give one to a crystal that really has none."], "values": {"formation_energy_eV_per_atom": -2.934, "energy_above_hull_meV_per_atom": 15, "band_gap_eV": 2.0, "gap_is_direct": false, "least_direct_gap_eV": 2.17, "density_g_per_cm3": 6.5, "volume_Å3_per_atom": 11.85, "magnetic_order": "antiferromagnetic", "kind_of_order_is_decided_in_this_method": true, "net_moment_μB_per_formula_unit": 0.0, "formation_energy_with_spin_orbit_eV_per_atom": -2.934, "band_gap_with_spin_orbit_eV": 1.99, "dimensions_of_bonding": 3, "is_polar": false, "nearest_neighbours_Å": {"Mn–O": 1.88, "Hf–O": 2.04, "Sr–O": 2.67}, "neighbours": {"Sr1": "12 O (6 at 2.74 and 6 at 2.75 Å) [SrO₁₂ cuboctahedron]", "Sr2": "12 O (3 at 2.67, 6 at 2.75 and 3 at 2.88 Å) [SrO₁₂ cuboctahedron]", "Mn": "6 O (3 at 1.88 and 3 at 1.93 Å) [MnO₆ octahedron]", "Hf": "6 O at 2.04 Å [HfO₆ octahedron]", "O1": "2 Mn at 1.93 Å (180° apart) and 4 Sr (2 at 2.67 and 2 at 2.75 Å)", "O2": "1 Mn at 1.88 Å, 1 Hf at 2.04 Å (Mn–O–Hf 180°) and 4 Sr (1 at 2.74, 2 at 2.75 and 1 at 2.88 Å)"}, "shortest_distances_of_other_pairs_Å": {"Sr–Mn": 3.24, "Sr–Hf": 3.39, "Sr–Sr": 3.84, "Mn–Mn": 3.86, "Mn–Hf": 3.92}, "lowest_mixture_of_other_formulas": [{"formula": "Sr2MnHfO6", "space_group": "I4/m", "share_of_atoms": 0.667, "formation_energy_eV_per_atom": -3.147, "structure_is_by_analogy": true}, {"formula": "SrMnO3", "space_group": "C222_1", "share_of_atoms": 0.333, "formation_energy_eV_per_atom": -2.551, "structure_is_from": "the Materials Project"}], "energy_above_that_mixture_meV_per_atom": 15}, "structure": {"cell": {"a": 5.503, "c": 6.776}, "sites": [["Sr", "1a", 0, 0, 0], ["Sr", "2d", "1/3", "2/3", 0.317], ["Mn", "2d", "1/3", "2/3", 0.8386], ["Hf", "1b", 0, 0, 0.5], ["O", "3e", 0.5, 0, 0], ["O", "6i", 0.1735, 0.8265, 0.677]], "relaxed_in": "r²SCAN+U (U = 1.7 eV on Mn)", "before_relaxation": {"source": "a calculated one from the Alexandria database", "space_group": "P-3m1", "cell": {"a": 5.574, "c": 6.866}, "sites": [["Sr", "1a", 0, 0, 0], ["Sr", "2d", "1/3", "2/3", 0.3142], ["Mn", "2d", "1/3", "2/3", 0.8363], ["Hf", "1b", 0, 0, 0.5], ["O", "3e", 0.5, 0, 0], ["O", "6i", 0.1721, 0.8279, 0.6756]]}}, "notes_on_the_results": {"notes": ["Through its 12 O, Sr1 shares faces with 6 Sr, 6 Mn and 2 Hf, and corners with 12 Sr. Through its 12 O, Sr2 shares faces with 6 Sr, 5 Mn and 3 Hf, and corners with 12 Sr. Through its 6 O, Mn shares faces with 8 Sr, and corners with 3 Mn (Mn–O–Mn 180°) and 3 Hf. Through its 6 O, Hf shares faces with 8 Sr, and corners with 6 Mn.", "Occupations of the d shells' natural orbitals, out of 1 for each spin, with U = 1.7 eV on Mn: Mn, majority 0.99 × 3, 0.46 × 2 and minority 0.32 × 2, 0.15 × 3.", "The band gap is indirect, from A to Γ. The least direct gap lies at a point near k = (0.01, 0.07, 0.13). Here k is in the reciprocal axes of the conventional cell."]}, "run_times": {"relaxation_and_ground_state": ["The learned potential PET-OMat, first guess at the structure, which DFT may not use (15 atoms): 11 s on 4 vCPUs (AMD EPYC).", "r²SCAN+U single point, 8 runs (spin-polarised): from 12 s (15 atoms, 36 k-points, light settings) to 29 s (30 atoms, 18 k-points, light settings) on 4 vCPUs (AMD EPYC), summing to 2.9 min.", "r²SCAN+U single point, 4 runs (spin-polarised): from 9 s to 23 s (both of those: 15 atoms, 288 k-points) on 16 vCPUs (AMD EPYC), summing to 59 s.", "r²SCAN+U relaxation, 2 runs (15 atoms, 4×4×4 k-mesh, spin-polarised, 6 steps): 8 to 14 s each on 16 vCPUs.", "r²SCAN+U single point (15 atoms, 36 k-points, light settings): 7 s on 4 vCPUs (AMD EPYC).", "r²SCAN+U single point with band energies, 5 runs (15 atoms, 288 k-points, spin-polarised): from 16 s (bands at 11 k-points) to 21 s (bands at 38 k-points) on 16 vCPUs (AMD EPYC), summing to 89 s.", "r²SCAN+U single point with band energies (15 atoms, 36 k-points, bands at 10 k-points, spin-polarised): 25 s on 4 vCPUs (AMD EPYC).", "r²SCAN+U+SOC single point with band energies (15 atoms, 36 k-points, bands at 10 k-points): 34 s on 16 vCPUs (AMD EPYC).", "Together these used 69 vCPU-minutes."]}}